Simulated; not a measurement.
{"formula": "NdNiB5O10", "space_group": "P2_1/c", "property": "relaxed structure and formation energy", "method": {"name": "r²SCAN+U (U = 2.4 eV on Ni)", "program": "our DFT code", "known_error": "On oxides and halides with a U in our tests, it missed measured formation enthalpies by 0.03 eV per atom and volumes by 1% on average. Its competing phases and elements may have used any of our builds. Put on one zero, their energies agreed within 0.13 meV per atom in nine of ten, but about one magnetic run in fifty ended in another state."}, "notes": ["A learned potential took the relaxation's first steps, and DFT finished it. No distortion of lower symmetry was looked for, except any that an order of spins or orbitals brings, so the crystal may be unstable against one.", "The hull is built from a list of measured and predicted phases of these elements, in the same method. Most of those were relaxed by a learned potential and then loosely by DFT, which in a few left the potential's cell as it was.", "The energies of the metals with a U, and of O₂, F₂ and Cl₂, each have a shift that is fitted to measured formation enthalpies.", "A label such as B1 counts that element's sites, in the structure's order.", "Our list of phases has no other structure of this formula, so none was compared.", "Nd is calculated as trivalent, with its 4f electrons held in the core, so their moment and levels are left out. Its PAW file is pslibrary's, regenerated with an added f projector that was set by agreement with VASP.", "Holding 4f in the core leaves false steps in formation energy from one lanthanide to the next. In our tests against measurement, and relative to La₂O₃, the sesquioxides in plain r²SCAN are bound too weakly by 0.4 eV for each Pr, 0.25 for Nd and 0.1 for Sm, and too strongly by up to 0.1 for Tb to Er and 0.2 for Tm. Gd's and Lu's, with 4f in the valence, are 0.15 and 0.2 too weak on that scale. The steps are smaller in alloys. The energy above the hull mostly cancels these steps. A frozen 4f shell overstates the lanthanides' contraction. In our r²SCAN tests against measured cells, insulators' volumes were typically 2% too large with Pr or Nd and 1 to 2% too small with Dy to Tm, against 0.5% too large with Y, La or Lu.", "In our tests on oxides of divalent Mn or Ni, the gap in r²SCAN with a U was mostly too narrow, by up to 1.8 eV.", "r²SCAN+U can choose the wrong magnetic order, or give one to a crystal that really has none."], "caution": "Some of these results are doubtful; see the notes after them.", "values": {"formation_energy_eV_per_atom": -2.741, "energy_above_hull_meV_per_atom": 0, "band_gap_eV": 3.91, "gap_is_direct": false, "least_direct_gap_eV": 4.07, "density_g_per_cm3": 4.46, "volume_Å3_per_atom": 9.13, "magnetic_order_without_4f_moments": "ferromagnetic", "kind_of_order_is_decided_in_this_method": false, "net_moment_without_4f_moments_μB_per_formula_unit": 2.0, "dimensions_of_bonding": 3, "is_polar": false, "nearest_neighbours_Å": {"B–O": 1.34, "Ni–O": 2.04, "Nd–O": 2.32}, "neighbours": {"Nd": "10 O at 2.32 to 2.86 Å", "Ni": "6 O at 2.04 to 2.37 Å", "B1, B3 and B4": "4 O at 1.45 to 1.50 Å", "B2 and B5": "3 O at 1.34 to 1.39 Å", "O1, O7 and O8": "2 B at 1.36 to 1.50 Å (121 to 122° apart) and 1 Nd at 2.47 to 2.70 Å", "O2": "2 B at 1.47 and 1.49 Å (125° apart) and 2 Nd at 2.63 and 2.64 Å", "O3": "1 B at 1.34 Å and 2 Nd at 2.32 and 2.40 Å", "O4": "2 B at 1.47 Å (121° apart), 1 Ni at 2.37 Å and 1 Nd at 2.49 Å", "O5": "2 B at 1.50 Å (122° apart), 1 Ni at 2.20 Å and 1 Nd at 2.86 Å", "O6 and O10": "2 B at 1.37 to 1.50 Å (118 to 123° apart) and 1 Ni at 2.04 to 2.08 Å", "O9": "1 B at 1.38 Å, 2 Ni at 2.07 and 2.09 Å and 1 Nd at 2.49 Å"}, "shortest_distances_of_other_pairs_Å": {"Nd–B": 2.79, "Ni–Ni": 3.21, "Nd–Ni": 3.49, "Nd–Nd": 3.99}, "lowest_mixture_of_other_formulas": [{"formula": "NdNiB3O7", "space_group": "Cmme", "share_of_atoms": 0.353, "formation_energy_eV_per_atom": -2.766, "structure_is_by_analogy": true}, {"formula": "NiB4O7", "space_group": "P6_522", "share_of_atoms": 0.353, "formation_energy_eV_per_atom": -2.418, "structure_is_from": "OQMD"}, {"formula": "NdB3O6", "space_group": "Pnma", "share_of_atoms": 0.294, "formation_energy_eV_per_atom": -3.059, "structure_is_from": "the Materials Project"}], "energy_above_that_mixture_meV_per_atom": -11}, "measured": ["Measured at an unlisted temperature: a = 8.617 Å, b = 7.565 Å, c = 12.414 Å and β = 130.40° (Campá et al., Journal of Alloys and Compounds, 1995; COD 1511553). The relaxed volume is 0.8% larger. In the measured cell, the relaxed fractional coordinates put every atom within 0.02 Å of its measured place.", "Measured: volume 9.06 Å³/atom (diffraction)."], "structure": {"cell": {"a": 8.628, "b": 7.585, "c": 12.453, "beta": 130.37}, "sites": [["Nd", "4e", 0.0552, 0.181, 0.2352], ["Ni", "4e", 0.4748, 0.5882, 0.8723], ["B", "4e", 0.0907, 0.6752, 0.6078], ["B", "4e", 0.157, 0.5982, 1.0001], ["B", "4e", 0.2753, 0.0344, 0.0548], ["B", "4e", 0.348, 0.5785, 0.2603], ["B", "4e", 0.4819, 0.1871, 0.913], ["O", "4e", 0.0291, 0.7241, 0.987], ["O", "4e", 0.0912, 0.1074, 0.9183], ["O", "4e", 0.1195, 0.5493, 0.8822], ["O", "4e", 0.2014, 0.7108, 0.2335], ["O", "4e", 0.2333, 0.5264, 0.6481], ["O", "4e", 0.3183, 0.5364, 0.1306], ["O", "4e", 0.3202, 0.0879, 0.8055], ["O", "4e", 0.3252, 0.624, 0.5098], ["O", "4e", 0.4286, 0.1515, 0.4308], ["O", "4e", 0.4494, 0.1534, 0.1339]], "relaxed_in": "r²SCAN+U (U = 2.4 eV on Ni)", "before_relaxation": {"source": "a measured one from the Crystallography Open Database", "space_group": "P2_1/c", "cell": {"a": 8.617, "b": 7.565, "c": 12.414, "beta": 130.4}, "sites": [["Nd", "4e", 0.055, 0.1807, 0.2363], ["Ni", "4e", 0.4752, 0.5887, 0.8726], ["B", "4e", 0.0896, 0.6761, 0.6076], ["B", "4e", 0.1579, 0.5987, 0.9993], ["B", "4e", 0.2755, 0.0355, 0.0553], ["B", "4e", 0.3468, 0.5785, 0.2599], ["B", "4e", 0.4818, 0.1874, 0.913], ["O", "4e", 0.0292, 0.7251, 0.9866], ["O", "4e", 0.0913, 0.1084, 0.918], ["O", "4e", 0.1186, 0.5486, 0.8805], ["O", "4e", 0.2033, 0.7117, 0.2355], ["O", "4e", 0.2332, 0.5278, 0.6485], ["O", "4e", 0.3176, 0.5357, 0.1299], ["O", "4e", 0.3207, 0.0884, 0.8059], ["O", "4e", 0.3254, 0.6251, 0.5092], ["O", "4e", 0.4274, 0.1514, 0.4305], ["O", "4e", 0.4504, 0.1538, 0.1346]]}}, "notes_on_the_results": {"notes": ["Through its 10 O, Nd shares edges with 2 Nd, 1 Ni and 5 B, and corners with 2 Ni and 7 B. Through its 6 O, Ni shares edges with 1 Nd, 1 Ni and 2 B, and corners with 2 Nd and 6 B. Through its 3 to 4 O, each B shares edges with 0 to 2 Nd and 0 to 1 Ni, and corners with 1 to 2 Nd, 0 to 2 Ni and 2 to 4 B (B–O–B 118 to 125°).", "The formation energy is relative to double hcp Nd, Ni's fitted energy, α-rhombohedral B and O₂'s fitted energy.", "The NdB₃O₆ in the mixture lies 11 meV per atom below a measured form, which is in space group C2/c (COD 7209453).", "The relaxed crystal is itself among the listed phases, one from the Materials Project, and the Materials Project or the COD lists a sample in its space group.", "The magnetic order is undecided, since the lowest states are too close to rank with confidence.", "Occupations of the d shells' natural orbitals, out of 1 for each spin, with U = 2.4 eV on Ni: Ni, majority 1.00 × 5 and minority 1.00 × 3, 0.13, 0.10.", "The band gap runs from the top of the valence bands at a point near k = (0.16, 0.32, −0.2) in the majority spin to the bottom of the conduction bands at a point near k = (0.13, 0, 0.33) in the other. The least direct gap within one spin lies at Γ. Here k is in the reciprocal axes of the conventional cell."]}, "run_times": {"relaxation_and_ground_state": ["The learned potential PET-OMat, first guess at the structure, which DFT may not use (68 atoms): 24 s on 4 vCPUs (AMD EPYC).", "Our DFT code, r²SCAN+U single point, 19 runs: from 10 s (68 atoms, 12 k-points, light settings) to 1.9 min (68 atoms, 75 k-points, spin-polarised) on 16 vCPUs (AMD EPYC), summing to 11 min.", "Our DFT code, r²SCAN+U relaxation (68 atoms, 3×3×3 k-mesh, spin-polarised, 6 steps): 45 s on 16 vCPUs (AMD EPYC).", "Our DFT code, r²SCAN+U single point with band energies, 2 runs (68 atoms, 75 k-points, spin-polarised): 75 s (bands at 32 k-points) and 2.0 min (bands at 71 k-points) on 16 vCPUs (AMD EPYC).", "Together these used 3.9 vCPU-hours."]}}